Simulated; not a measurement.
{"formula": "MgCdTe2", "space_group": "Pmc2_1", "property": "vacancy", "of": {"defect": "Mg vacancy", "charge": 0}, "method": {"name": "r²SCAN+rVV10 supercell, relaxed in a fixed cell", "program": "dft", "known_error": "In 25 pure metals the vacancy's energy was 0.3 eV from the measured one on average and up to 1.1 eV off, and five vacancies other than O's in compounds with a gap were 0.2 to 1.1 eV too low; no alloy or metallic compound was checked, and of magnetic compounds only two oxides, whose O vacancies were 0.3 and 0.9 eV too high."}, "notes": ["It is in a supercell of 64 atoms that repeats every 14.2 Å.", "In the compound the chemical potential of Mg is at most its element's, and wherever it is lower, the vacancy costs less by as much.", "Only the neutral defect was calculated, though in a crystal with a gap a charged one may cost less.", "The values leave out spin–orbit coupling.", "The remaining notes are on the crystal's structure and ground state.", "The gap in r²SCAN+rVV10 is typically 20 to 30% too narrow, by our tests.", "With spin–orbit coupling a gap in r²SCAN+rVV10 is usually too narrow, so it needn't be nearer the real one than the gap without."], "caution": "Some of these results are doubtful; see the notes after them.", "structure": {"cell": {"a": 4.588, "b": 7.908, "c": 7.498}, "sites": [["Mg", "2a", 0, 0.1665, 0], ["Cd", "2b", 0.5, 0.3332, 0.4986], ["Te", "2a", 0, 0.1639, 0.6283], ["Te", "2b", 0.5, 0.3293, 0.1211]], "relaxed_in": "r²SCAN+rVV10", "starting_structure": "a calculated one from the Alexandria database"}, "values": {"formation_energy_with_its_atom_put_in_its_element_eV": 4.17, "element_as": "hcp Mg (space group P6_3/mmc)", "change_of_net_moment_muB": 0.0}, "ground_state": {"method": "r²SCAN+rVV10", "program": "dft", "energy_above_hull_meV_per_atom": 4, "magnetic_order": "none"}, "notes_on_the_results": {"notes": ["With no atom moved, it would take 4.53 eV in a run without spin, and perhaps far less with spin.", "Relaxing moves the nearest atoms: 4 Te by 0.20 to 0.62 Å inwards. The only distance that shortens by 0.4 Å or more, to under 3.6 Å, is Te–Te, from 4.53 to 2.81 Å.", "The crystal's gap in r²SCAN+rVV10 is 2.07 eV, and the vacancy leaves 2.0 empty states in it, about 1.5 eV above the valence band. Its filled levels lie up to about 0.1 eV above the valence band.", "A learned potential (PET-OMat) gave DFT its first guess, and found no other low minimum by pushing the atoms around this vacancy. Four further starting structures for DFT had a new bond between two of the vacancy's anions. One of those gave the lowest form. Also relaxed: the same site from its first guess, 0.07 eV higher (its largest move is Te's 0.31 Å); the same site from a starting structure with bonded anions, 0.10 eV higher (its largest move is Te's 1.20 Å and its shortest new contact is Te–Te at 2.84 Å); the same site from a starting structure with bonded anions, 0.15 eV higher (its largest move is Te's 1.34 Å and its shortest new contact is Te–Te at 2.84 Å); the same site from a starting structure with bonded anions, 0.22 eV higher."]}, "run_times": {"this_property": ["The learned potential PET-OMat, relaxations of a supercell with a vacancy (63 atoms, 1 defect position): 28 s on 16 vCPUs (Intel Xeon).", "r²SCAN+rVV10 relaxation in a fixed cell, 9 runs (4 k-points): from 49 s (63 atoms, 4 steps) to 2.0 min (63 atoms, spin-polarised, 5 steps) on 16 vCPUs (AMD EPYC), summing to 12 min.", "r²SCAN+rVV10 single point, 21 runs (63 atoms): from 30 s (4 k-points) to 3.5 min (4 k-points, spin-polarised) on 16 vCPUs (AMD EPYC), summing to 27 min.", "r²SCAN+rVV10 single point, 2 runs (8 atoms): 14 s (32 k-points) and 18 s (64 k-points) on 4 vCPUs (AMD EPYC).", "Together these used 11 vCPU-hours.", "Its runs, timed or not, include those on the perfect crystal, but not any shared ones behind its element's energy."]}}